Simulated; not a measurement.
{"formula": "Cu2ZnSiS4", "space_group": "Pmn2_1", "property": "relaxed structure and ground state", "method": {"name": "B3LYP", "program": "dft", "in_general": "The crystal is relaxed with density functional theory in a plane-wave PAW code, using B3LYP, a hybrid functional that was fitted to molecules, with a fifth of exact exchange, with spin. DFT starts from a learned potential's guess (PET-MAD or PET-OMat) where that lies near the starting structure, and from the starting structure too where the guess goes far. A few collinear magnetic orders are tried wherever a moment survives, and the relaxation keeps the starting symmetry unless such an order lowers it. All this is at 0 K, for perfectly ordered crystals, without zero-point energy, spin–orbit coupling, a Hubbard U or long-range dispersion forces. Here r²SCAN relaxes each crystal first and searches its magnetic orders. B3LYP then relaxes it again on a coarser k-mesh, and its energy is corrected to the usual mesh by the change that r²SCAN shows between the two. In HSE06, where we tested it, that leaves an error of about 2 meV per atom in an insulator, and up to 20 in a metal. Where both functionals give a crystal no moments and a gap of over 0.15 eV, and r²SCAN shows that the coarser mesh displaces its structure, that is corrected in the same way."}, "structure": {"cell": {"a": 7.466, "b": 6.589, "c": 6.241}, "sites": [["Cu", "4b", 0.2481, 0.1712, 0], ["Zn", "2a", 0, 0.3507, 0.4915], ["Si", "2a", 0, 0.6697, 0.9909], ["S", "2a", 0, 0.3625, 0.8746], ["S", "2a", 0, 0.6774, 0.3366], ["S", "4b", 0.2345, 0.8296, 0.8763]], "relaxed_in": "B3LYP", "starting_structure": "a measured one from the Crystallography Open Database", "before_relaxation": {"space_group": "Pmn2_1", "cell": {"a": 7.437, "b": 6.4, "c": 6.139}, "sites": [["Cu", "4b", 0.2474, 0.1743, 0], ["Zn", "2a", 0, 0.3475, 0.496], ["Si", "2a", 0, 0.6743, 0.9921], ["S", "2a", 0, 0.3611, 0.874], ["S", "2a", 0, 0.6784, 0.3411], ["S", "4b", 0.2373, 0.8276, 0.8783]]}}, "values": {"volume_Å3_per_atom": 19.19, "density_g_per_cm3": 3.77, "formation_energy_eV_per_atom": -0.714, "band_gap_eV": 2.76, "least_direct_gap_eV": 2.76, "magnetic_order": "none"}, "measured": ["Measured at an unlisted temperature: a = 7.437 Å, b = 6.400 Å and c = 6.139 Å (Rosmus and Aitken, Acta Crystallographica E, 2011; COD 2229829). The relaxed volume is 5.1% larger. In the measured cell, the relaxed fractional coordinates put every atom within 0.03 Å of its measured place."], "notes_on_the_results": {"notes": ["Relaxed Cu₂ZnSiS₄: space group Pmn2_1, 16 atoms in the primitive cell, 19.19 Å³ per atom, 3.77 g/cm³", "Neighbours: Cu has 4 S at 2.35 to 2.38 Å [CuS₄ tetrahedron, angles 105 to 113°]. Zn has 4 S (1 at 2.36, 1 at 2.39 and 2 at 2.42 Å) [ZnS₄ tetrahedron]. Si has 4 S (1 at 2.15 and 3 at 2.16 Å) [SiS₄ tetrahedron]. S1 has 1 Si at 2.15 Å, 2 Cu at 2.37 Å and 1 Zn at 2.39 Å. S2 has 1 Si at 2.16 Å, 1 Zn at 2.36 Å and 2 Cu at 2.36 Å. S3 has 1 Si at 2.16 Å, 2 Cu at 2.35 and 2.38 Å and 1 Zn at 2.42 Å. The shortest Cu–Zn distance is 3.67 Å, Cu–Cu 3.70 Å, Zn–Si 3.74 Å and Cu–Si 3.74 Å.", "Formation energy: −0.714 eV per atom, from fcc Cu (space group Fm-3m), hcp Zn (space group P6_3/mmc), Si (space group Fd-3m) and orthorhombic S₈ (space group Fddd).", "Magnetism: no moments.", "r²SCAN had relaxed the crystal to 17.91 Å³ per atom.", "Band gap (B3LYP): 2.76 eV, direct, at Γ. On this structure r²SCAN's gap is 1.52 eV, and direct."]}, "run_times": {"this_calculation": ["r²SCAN single point, 4 runs (16 atoms): from 7 s (3×3×3 k-mesh) to 30 s (36 k-points, spin-polarised) on 4 vCPUs (AMD EPYC), summing to 73 s.", "r²SCAN relaxation (16 atoms, 36 k-points, 4 steps): 11 s on 4 vCPUs (AMD EPYC).", "B3LYP relaxation (16 atoms, 3×3×3 k-mesh, 6 steps): 45 s on 16 vCPUs (AMD EPYC).", "r²SCAN single point with band energies (16 atoms, 36 k-points, bands at 72 k-points): 13 s on 16 vCPUs (AMD EPYC).", "r²SCAN single point with band energies (16 atoms, 36 k-points, bands at 4 k-points): 9 s on 4 vCPUs (AMD EPYC).", "B3LYP single point (16 atoms, 36 k-points): 18 s on 16 vCPUs (AMD EPYC).", "Together these used 26 vCPU-minutes."]}}